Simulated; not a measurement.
{"material": "amorphous SiO₂/largely crystalline HfO₂ with an oxide layer of 50% Ga and 50% Sr", "family": "dipole layers between amorphous silica and largely crystalline hafnia", "design": {"dopant": "Sr", "codopant": "Ga", "share": 50}, "added_cations_1e14_per_cm2": {"Ga": 3.63, "Sr": 3.63}, "method": "Learned potentials made this structure. NEP89 quenched the two films, and PET-MAD relaxed them, and then, with every mass set to 25 u, melted the middle of the stack at 5000 K, held it at 3200 K for 4.5 ps, cooled it to 1400 K in 9 ps and then to 100 K, and relaxed it. r²SCAN at 500 eV (PAW, Γ point, dipole correction) then relaxed it for up to 12 steps, towards 0.12 eV/Å. Atoms tagged 0 stayed where the potentials put them, and those tagged 2 moved as one body. The undoped stacks' and crystalline oxides' values were calculated beforehand in the DFT code, with the same PAW files. A threshold shift is the vacuum step of a blank, which is the same stack with a layer of HfO₂, less this stack's.", "check_against_measurements": "This method missed its check: for six elements, differences between mean shifts were 0.32 V off, where 0.25 was allowed and predicting no change gives 0.44. That supports a large change's direction, and not its size. The other quantities are unchecked. No measured shift was compared for Ga. Measured with Sr alone, in other stacks: the most negative of five caps of unknown dose (Kirsch et al., Applied Physics Letters, 2008), whose shifts were 0.25 to 0.6 V in size (Sivasubramani et al., VLSI Symposium 2007).", "limits": "There is no silicon channel, gate metal or fixed charge, and the layer was put at the interface by hand. The potentials have no explicit long-range electrostatics. PET-MAD's energies favour large dipoles more than r²SCAN's do, so it probably exaggerates differences between layers. The slab's free faces can set its gap. The melt's height is fixed by an assumed volume for each oxide, which the added thickness mostly repeats.", "note": "This is one small glass. Its step scatters from glass to glass by 0.6 to 1.2 V, depending on the layer, so only the mean of many is a prediction. A state's shares are as the DFT code divides it among the atoms, and another division would give other shares.", "zero_of_the_shifts": "The blank only adds HfO₂ to HfO₂, which should shift nothing, yet its vacuum step lies 0.26 ± 0.05 V from that of the stack with no layer, for an unknown cause. So the zero of these shifts is unsure by about that much, and those from the blank were mostly more negative than the measured ones.", "threshold_shift_of_all_cells_V": {"mean": -0.615, "standard_error": 0.08, "cells": 128, "mean_from_the_stack_with_no_layer": -0.35}, "r2SCAN": {"vacuum_step_hafnia_less_silica_eV": -0.397, "slab_gap_eV": 3.915, "highest_filled_state_shares": {"O": 0.94, "Si": 0.05, "Hf": 0.0, "Sr": 0.01, "Ga": 0.0}, "lowest_empty_state_shares": {"O": 0.63, "Si": 0.12, "Hf": 0.13, "Sr": 0.04, "Ga": 0.08}, "threshold_shift_V": -1.263, "largest_force_left_eV_per_angstrom": 0.114, "dopants": {"Ga": {"effective_coordination_number": 4.07, "oxygen_bond_angstrom": 1.866, "share_of_its_oxygens_on_Si": 0.43, "share_of_its_oxygens_on_Hf": 0.5}, "Sr": {"effective_coordination_number": 6.06, "oxygen_bond_angstrom": 2.551, "share_of_its_oxygens_on_Si": 0.62, "share_of_its_oxygens_on_Hf": 0.38}}, "Si_O_Si_bridges": 44, "oxygens_on_one_Si": 9, "O_O_bonds": 0}, "structure_from_the_learned_potentials": {"cell_angstrom": [10.5, 10.5, 29.0], "elements": "O O O O O O Si O O O O Si O Si O O O O O O Si Si O O O Si O O Si Si O O Si O O O Si Si O O O Si O Si O Si O O O O O Si Si Si O O Si Si O Si O Si O Si O O O Si O O O Si O Hf Hf O O Hf O Hf Hf O O Hf O O Hf O O O O O Hf Hf Hf O O O O O O Hf O Hf O O O Hf O Hf O Hf Hf Hf O O Hf O O O O O O Hf O O O O O O O O Hf O O O Hf Hf O O Hf Hf O O O O O O Sr Ga O Sr O Ga O Sr O Sr Ga Ga O O", "tags": "011100101001001010101011100101000010110010110100011001110010010011011101122211221122222221111111222122221222111221111121211112221121122121222111111111111111111111", "positions_angstrom": [[5.513, 0.102, 5.641], [9.983, 0.67, 10.099], [0.16, 7.158, 12.1], [6.193, 7.62, 10.615], [1.048, 9.253, 6.404], [4.401, 6.578, 8.529], [4.35, 3.743, 9.804], [0.268, 1.223, 5.6], [4.798, 1.148, 13.139], [9.171, 1.807, 7.586], [7.974, 6.078, 5.472], [5.111, 2.625, 12.547], [6.774, 4.021, 6.45], [9.333, 6.546, 8.213], [6.646, 2.899, 12.865], [2.059, 8.61, 8.718], [5.598, 9.882, 15.168], [5.366, 3.629, 8.532], [9.37, 6.642, 9.814], [2.837, 3.448, 9.091], [5.042, 7.735, 9.477], [8.251, 4.642, 6.25], [4.442, 5.05, 10.785], [8.435, 8.546, 11.397], [4.11, 3.787, 13.049], [6.03, 10.327, 8.655], [4.247, 4.987, 6.487], [6.429, 10.31, 10.246], [10.263, 1.562, 8.738], [2.214, 8.239, 10.246], [8.074, 7.434, 7.659], [4.642, 2.486, 6.233], [9.298, 1.867, 5.966], [9.106, 3.44, 5.528], [7.68, 1.38, 14.908], [2.879, 0.58, 6.14], [5.08, 10.033, 13.656], [1.375, 5.877, 11.973], [4.71, 0.629, 8.114], [7.489, 8.835, 5.545], [0.271, 0.366, 12.832], [4.408, 0.924, 6.524], [1.85, 6.738, 10.529], [0.608, 0.466, 11.304], [7.22, 0.104, 7.601], [4.285, 5.362, 12.439], [5.75, 8.758, 8.418], [9.016, 5.047, 7.64], [2.831, 7.26, 6.584], [1.703, 1.734, 10.924], [1.563, 9.555, 11.021], [1.318, 0.357, 6.52], [1.547, 7.996, 7.311], [1.534, 3.222, 10.136], [2.842, 6.115, 12.695], [1.303, 4.409, 11.18], [7.268, 7.373, 6.225], [4.265, 6.544, 6.907], [6.289, 9.511, 12.648], [5.257, 3.793, 6.919], [1.049, 0.831, 8.057], [6.874, 8.97, 11.264], [5.643, 7.14, 6.265], [7.098, 10.354, 5.99], [4.79, 2.531, 10.885], [3.854, 8.446, 10.37], [0.276, 7.023, 7.593], [7.519, 2.848, 14.252], [5.323, 6.089, 13.341], [0.218, 3.04, 9.226], [8.124, 0.929, 5.328], [9.18, 7.064, 11.381], [3.691, 2.356, 18.318], [0.378, 1.949, 23.242], [0.378, 7.204, 23.24], [5.631, 3.102, 23.663], [8.744, 9.38, 15.953], [5.614, 3.419, 18.558], [9.132, 8.353, 23.664], [9.129, 9.789, 22.136], [0.228, 0.745, 19.538], [8.99, 9.948, 19.912], [2.123, 8.351, 23.666], [7.378, 7.205, 23.245], [7.378, 0.7, 21.655], [3.877, 0.699, 21.653], [2.128, 4.538, 22.143], [5.628, 8.353, 23.672], [9.128, 5.911, 23.613], [0.396, 7.949, 17.874], [5.631, 9.968, 19.981], [1.718, 9.781, 15.957], [5.599, 8.722, 18.294], [2.294, 8.457, 17.209], [7.375, 0.922, 19.532], [7.356, 7.748, 17.925], [7.382, 3.426, 21.848], [3.878, 5.951, 21.658], [0.381, 5.942, 21.66], [2.019, 7.014, 15.702], [0.38, 3.416, 21.851], [3.878, 7.202, 23.244], [5.625, 0.662, 23.61], [2.127, 9.787, 22.135], [7.395, 2.52, 18.249], [0.378, 8.666, 21.842], [2.131, 5.909, 23.614], [5.63, 4.542, 22.139], [9.196, 7.35, 19.608], [3.908, 0.689, 19.489], [9.126, 1.981, 19.961], [5.628, 9.79, 22.14], [9.132, 4.54, 22.142], [7.503, 6.287, 19.485], [5.636, 7.298, 19.762], [9.054, 4.84, 20.056], [2.192, 3.833, 18.048], [3.86, 9.863, 18.012], [2.126, 3.098, 23.671], [3.701, 9.405, 13.204], [3.878, 3.425, 21.854], [4.125, 4.818, 17.916], [2.285, 4.832, 19.919], [3.94, 6.199, 19.448], [5.594, 1.955, 19.902], [9.127, 0.659, 23.608], [3.879, 8.673, 21.855], [0.378, 0.692, 21.656], [7.516, 4.999, 17.886], [0.822, 2.496, 18.717], [7.377, 5.952, 21.66], [2.038, 4.226, 16.102], [9.126, 8.904, 17.916], [9.128, 3.101, 23.668], [5.626, 5.911, 23.613], [10.118, 0.191, 17.77], [7.378, 1.956, 23.238], [0.499, 6.455, 19.496], [7.377, 8.673, 21.854], [2.127, 0.657, 23.607], [3.877, 1.952, 23.239], [9.365, 3.455, 18.598], [2.07, 10.423, 19.97], [0.38, 5.043, 18.123], [6.945, 10.345, 17.762], [9.509, 5.727, 15.335], [9.002, 3.32, 13.815], [2.328, 7.386, 19.34], [1.513, 8.764, 13.83], [9.363, 5.071, 13.52], [6.879, 3.95, 15.301], [3.76, 0.298, 11.044], [5.708, 4.754, 19.998], [7.228, 10.37, 15.851], [0.717, 5.23, 13.476], [10.262, 1.045, 15.433], [4.242, 7.409, 17.489], [4.316, 5.781, 15.538], [0.933, 5.523, 15.419], [8.332, 4.601, 16.244], [8.434, 5.918, 12.223], [9.468, 3.202, 16.636]]}, "structure_after_r2SCAN": {"cell_angstrom": [10.5, 10.5, 29.0], "elements": "O O O O O O Si O O O O Si O Si O O O O O O Si Si O O O Si O O Si Si O O Si O O O Si Si O O O Si O Si O Si O O O O O Si Si Si O O Si Si O Si O Si O Si O O O Si O O O Si O Hf Hf O O Hf O Hf Hf O O Hf O O Hf O O O O O Hf Hf Hf O O O O O O Hf O Hf O O O Hf O Hf O Hf Hf Hf O O Hf O O O O O O Hf O O O O O O O O Hf O O O Hf Hf O O Hf Hf O O O O O O Sr Ga O Sr O Ga O Sr O Sr Ga Ga O O", "tags": "011100101001001010101011100101000010110010110100011001110010010011011101122211221122222221111111222122221222111221111121211112221121122121222111111111111111111111", "positions_angstrom": [[5.513, 0.102, 5.641], [9.952, 0.666, 10.069], [0.136, 7.241, 12.044], [6.193, 7.631, 10.6], [1.048, 9.253, 6.404], [4.401, 6.578, 8.529], [4.336, 3.737, 9.777], [0.268, 1.223, 5.6], [4.79, 1.183, 13.103], [9.171, 1.807, 7.586], [7.974, 6.078, 5.472], [5.128, 2.632, 12.456], [6.774, 4.021, 6.45], [9.333, 6.546, 8.213], [6.694, 2.872, 12.559], [2.059, 8.61, 8.718], [5.594, 9.946, 15.123], [5.366, 3.629, 8.532], [9.378, 6.702, 9.79], [2.837, 3.448, 9.091], [5.036, 7.74, 9.477], [8.251, 4.642, 6.25], [4.463, 5.057, 10.715], [8.415, 8.63, 11.362], [4.197, 3.827, 12.989], [6.03, 10.327, 8.655], [4.247, 4.987, 6.487], [6.406, 10.33, 10.242], [10.263, 1.562, 8.738], [2.208, 8.262, 10.252], [8.074, 7.434, 7.659], [4.642, 2.486, 6.233], [9.298, 1.867, 5.966], [9.106, 3.44, 5.528], [7.742, 1.5, 14.614], [2.879, 0.58, 6.14], [5.002, 10.067, 13.628], [1.382, 5.906, 11.982], [4.71, 0.629, 8.114], [7.489, 8.835, 5.545], [0.207, 0.464, 12.763], [4.408, 0.924, 6.524], [1.857, 6.763, 10.542], [0.59, 0.507, 11.25], [7.22, 0.104, 7.601], [4.34, 5.386, 12.354], [5.75, 8.758, 8.418], [9.016, 5.047, 7.64], [2.831, 7.26, 6.584], [1.692, 1.753, 10.883], [1.544, 9.595, 10.996], [1.318, 0.357, 6.52], [1.547, 7.996, 7.311], [1.523, 3.253, 10.121], [2.884, 6.09, 12.66], [1.295, 4.441, 11.153], [7.268, 7.373, 6.225], [4.265, 6.544, 6.907], [6.199, 9.508, 12.622], [5.257, 3.793, 6.919], [1.049, 0.831, 8.057], [6.841, 8.992, 11.257], [5.643, 7.14, 6.265], [7.098, 10.354, 5.99], [4.724, 2.507, 10.826], [3.849, 8.462, 10.363], [0.276, 7.023, 7.593], [7.573, 2.95, 13.938], [5.369, 6.198, 13.182], [0.214, 3.046, 9.207], [8.124, 0.929, 5.328], [9.162, 7.15, 11.338], [3.627, 2.703, 17.952], [0.302, 2.351, 22.854], [0.302, 7.606, 22.852], [5.554, 3.504, 23.275], [8.803, 9.501, 15.609], [5.564, 3.805, 18.173], [9.056, 8.756, 23.276], [9.053, 10.191, 21.748], [0.147, 1.122, 19.159], [8.935, 10.333, 19.575], [2.047, 8.754, 23.278], [7.302, 7.607, 22.857], [7.301, 1.102, 21.267], [3.801, 1.102, 21.265], [2.052, 4.94, 21.755], [5.552, 8.755, 23.284], [9.052, 6.313, 23.225], [0.33, 8.386, 17.664], [5.58, 10.358, 19.578], [1.645, 10.141, 15.727], [5.537, 9.09, 17.885], [2.219, 8.842, 16.994], [7.316, 1.291, 19.158], [7.266, 8.049, 17.544], [7.305, 3.828, 21.46], [3.802, 6.353, 21.27], [0.305, 6.345, 21.272], [1.81, 7.312, 15.602], [0.304, 3.819, 21.463], [3.801, 7.604, 22.856], [5.549, 1.064, 23.222], [2.051, 10.189, 21.747], [7.342, 2.859, 17.86], [0.302, 9.069, 21.454], [2.055, 6.312, 23.226], [5.554, 4.944, 21.751], [9.073, 7.728, 19.259], [3.858, 1.062, 19.122], [9.05, 2.364, 19.609], [5.552, 10.192, 21.753], [9.056, 4.942, 21.754], [7.385, 6.659, 19.108], [5.548, 7.703, 19.391], [9.038, 5.245, 19.623], [2.171, 4.146, 17.73], [3.815, 10.241, 17.653], [2.05, 3.501, 23.283], [3.607, 9.45, 13.215], [3.802, 3.827, 21.466], [4.046, 5.18, 17.57], [2.147, 5.217, 19.536], [3.864, 6.592, 19.084], [5.542, 2.344, 19.509], [9.051, 1.061, 23.22], [3.803, 9.075, 21.467], [0.301, 1.095, 21.269], [7.294, 5.318, 17.524], [0.714, 2.891, 18.351], [7.301, 6.354, 21.272], [1.978, 4.475, 15.81], [9.025, 9.248, 17.619], [9.052, 3.503, 23.28], [5.55, 6.313, 23.225], [9.96, 0.592, 17.413], [7.302, 2.358, 22.85], [0.395, 6.831, 19.13], [7.301, 9.076, 21.466], [2.051, 1.059, 23.219], [3.801, 2.354, 22.851], [9.278, 3.798, 18.23], [1.997, 10.806, 19.56], [0.332, 5.523, 17.589], [7.02, 10.624, 17.428], [9.322, 6.035, 15.075], [9.056, 3.409, 13.501], [2.247, 7.766, 19.062], [1.254, 8.913, 13.754], [9.384, 5.187, 13.365], [6.847, 4.048, 14.914], [3.741, 0.302, 11.027], [5.632, 5.144, 19.621], [7.311, 10.503, 15.526], [0.707, 5.346, 13.436], [10.344, 1.459, 15.137], [4.132, 7.763, 17.177], [4.016, 6.155, 15.228], [0.68, 5.792, 15.563], [8.111, 4.902, 15.911], [8.374, 6.003, 12.116], [9.398, 3.609, 16.273]]}, "run_times": ["melt and quench of 2 cells with the learned potential PET-MAD, 64 runs (162 atoms): 2,303 to 5,479 s each on 4 vCPUs (AMD EPYC, Intel Xeon).", "r²SCAN relaxation, 128 runs (162 atoms): 106 to 926 s each on 16 vCPUs (AMD EPYC, Intel Xeon).", "HSE06 single point, 4 runs (162 atoms): 407 to 569 s each on 16 vCPUs (AMD EPYC)."]}